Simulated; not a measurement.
{"formula": "Cs2RbMgH5", "space_group": "Immm", "property": "refractive index and optical absorption", "method": {"name": "r²SCAN by independent particles, moved to HSE06's gap, without excitons, local fields, phonons or spin–orbit coupling", "program": "dft", "known_error": "In our tests on 54 crystals with direct gaps over 1.2 eV, it missed the refractive index measured below the gap by 3% on average, while Abbe numbers were about a quarter too high, and absorption near the edge was often only half the measured."}, "notes": ["The onsets share the error of HSE06's gap. In our tests on 150 semiconductors to which it gave 1 to 4 eV, HSE06 missed the measured gap by 0.3 eV on average, and was up to about 1 eV too narrow in ionic ones.", "Coordinates of k are in the reciprocal axes of the conventional cell.", "The remaining notes are on the crystal's structure and ground state.", "The gap in r²SCAN is typically 20 to 30% too narrow, by our tests."], "values": {"refractive_index_at_long_wavelengths": 1.78, "electronic_permittivity": 3.16, "refractive_index_at_589_nm": 1.83, "refractive_index_at_589_nm_by_polarisation": {"along a": 1.86, "along b": 1.8, "along c": 1.84}, "birefringence_at_long_wavelengths": 0.046, "birefringence_at_589_nm": 0.053, "abbe_number": 18, "onset_of_direct_absorption_at_1_per_μm_eV": 3.53, "onset_above_band_gap_eV": 0.44, "onset_of_direct_absorption_at_10_per_μm_eV": 4.45, "direct_absorption_at_589_nm_per_μm": 0, "efficiency_of_an_ideal_solar_cell_0.5_μm_thick_by_direct_absorption_percent": 0.9}, "structure": {"cell": {"a": 4.16, "b": 6.463, "c": 14.085}, "sites": [["Cs", "4i", 0, 0, 0.2884], ["Rb", "2b", 0, 0.5, 0.5], ["Mg", "2d", 0.5, 0, 0.5], ["H", "2c", 0.5, 0.5, 0], ["H", "8l", 0, 0.281, 0.1034]], "relaxed_in": "r²SCAN", "starting_structure": "a calculated one from the Alexandria database"}, "ground_state": {"method": "r²SCAN", "program": "dft", "energy_above_hull_meV_per_atom": 34, "magnetic_order": "none"}, "notes_on_the_results": {"notes": ["Every transition is moved up by 0.51 eV, which makes the least direct gap 3.35 eV, as in HSE06. The band gap in HSE06 is 3.09 eV, and without phonons nothing is absorbed between the two.", "The transition across r²SCAN's least direct gap, at a point near k = (0.25, 0, 0), is forbidden or nearly so: its Kane energy 2|p|²/m is under 0.01 eV. The first transition at that point whose mean Kane energy is 1 eV or more lies 0.64 eV higher.", "Some polarisation reaches 1 per μm at 3.49 eV, and at 4.19 eV all of them do, a spread of 0.70 eV. By axis, it is first reached at 3.93 eV along a, 3.49 eV along b and 4.19 eV along c.", "Up to 10 eV, the mean ε₂, smoothed by 0.1 eV, has a peak of 5.3 at 6.7 eV.", "Sunlight (AM1.5G) offers 1.4 mA/cm² above the band gap of 3.09 eV, of which a film 500 nm thick on a mirror, with no reflection at its front, absorbs 0.4 by direct transitions. With only the radiative loss of a perfect absorber with that gap, a film's efficiency would be 0.9%."]}, "run_times": {"this_property": ["HSE06 single point with band energies (9 atoms, 48 k-points, bands at 5 k-points): 9 s on 16 vCPUs (Intel Xeon).", "r²SCAN single point with independent-particle optics (9 atoms, 96 k-points, 48-point k-mesh for the optics, 58 bands, k·p interpolation between the k-points): 20 s on 4 vCPUs (AMD EPYC).", "r²SCAN single point with independent-particle optics (9 atoms, 96 k-points, 1 k-point for the optics, 18 empty bands): 5 s on 4 vCPUs (AMD EPYC).", "Together these used 4.1 vCPU-minutes."]}}